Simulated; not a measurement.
{"formula": "HfZr3O8", "space_group": "P1", "property": "surface energy and band edges", "of": {"face": "(1 1 1)", "terminations": ["2 O, with O at 0.36 Å beneath it as cut", "O, with O at 0.28 Å and O at 0.41 Å beneath it as cut"]}, "method": {"name": "r²SCAN on a slab", "program": "dft"}, "notes": ["The cut breaks 13.1 Zr–O (2.04 to 2.27 Å) and 2.2 Hf–O (2.13 Å) bonds per nm², for the two new faces together.", "The slab's two sides differ, so its energy and stress are their means, and any pair of numbers is in the order of the terminations.", "The slab is bare and stoichiometric. A learned potential (PET-OMat) chose its cut.", "The values leave out spin–orbit coupling.", "The remaining notes are on the crystal's structure and ground state.", "The gap in r²SCAN is typically 20 to 30% too narrow, by our tests."], "caution": "Some of these results are doubtful; see the notes after them.", "values": {"mean_surface_energy_J_per_m2": null, "ionisation_energy_eV": null, "electron_affinity_eV": null}, "structure": {"cell": {"a": 5.062, "b": 5.088, "c": 5.276, "alpha": 89.92, "beta": 89.98, "gamma": 89.85}, "sites": [["Hf", "1a", 0, 0, 0], ["Zr", "1a", 0.0015, 0.4996, 0.5627], ["Zr", "1a", 0.534, 0.9992, 0.501], ["Zr", "1a", 0.5339, 0.4999, 0.0624], ["O", "1a", 0.1996, 0.8585, 0.6688], ["O", "1a", 0.2, 0.3551, 0.8999], ["O", "1a", 0.3337, 0.8597, 0.1672], ["O", "1a", 0.3392, 0.361, 0.4006], ["O", "1a", 0.732, 0.7508, 0.8025], ["O", "1a", 0.7329, 0.2495, 0.7626], ["O", "1a", 0.8059, 0.7519, 0.3005], ["O", "1a", 0.807, 0.2502, 0.261]], "relaxed_in": "r²SCAN", "starting_structure": "an ordered model of a disordered alloy, made by putting other elements into a structure from the Materials Project or the Crystallography Open Database and relaxing it with the learned potential PET-OMat", "slab": {"atoms": 72, "thickness_A": 17.8, "surface_cell": {"a": 7.17, "b": 7.31, "gamma": 60.8}}}, "ground_state": {"method": "r²SCAN", "program": "dft", "energy_above_hull_meV_per_atom": 18, "magnetic_order": "none"}, "notes_on_the_results": {"notes": ["As cut, the slab has an electric field inside, from a polar cut or from charge that passes between its sides, and it wasn't relaxed. Another termination of this face needn't have one. Such a field tilts a slab's levels, and makes its energy depend on its thickness. So its figures are unreliable, and none is given as a value."], "on_the_method": {"known_error": "None applies, since it gives no value."}}, "run_times": {"this_property": ["The learned potential PET-OMat, first guess at the structure, which DFT may not use (12 atoms): 9 s on 4 vCPUs (AMD EPYC).", "The learned potential PET-OMat, screening and relaxations of candidate slabs, 5 runs (at most 128 atoms): from 73 s (1 face) to 3.6 min (12 faces) on 16 vCPUs, summing to 11 min.", "r²SCAN single point, 30 runs: from 9 s (24 atoms, 54 k-points) to 12 min (144 atoms, 40 k-points, cell with vacuum) on 16 vCPUs (AMD EPYC), summing to 69 min.", "r²SCAN single point, 5 runs (12 atoms): from 11 s (81 k-points) to 14 s (80 k-points) on 4 vCPUs (AMD EPYC), summing to 64 s.", "r²SCAN relaxation in a fixed cell, 4 runs (6 k-points, cell with vacuum): from 70 s (96 atoms, 6 steps) to 3.2 min (144 atoms, 6 steps) on 16 vCPUs (AMD EPYC), summing to 8.5 min.", "r²SCAN single point with band energies, 2 runs (144 atoms, 6 k-points, bands at 17 k-points, cell with vacuum): 3.5 to 4.7 min each on 16 vCPUs (AMD EPYC).", "r²SCAN single point with band energies, 2 runs (12 atoms, bands at 1 k-point): 8 s (36 k-points) and 10 s (48 k-points) on 4 vCPUs (AMD EPYC).", "HSE06 single point with band energies (12 atoms, 36 k-points, bands at 3 k-points): 55 s on 16 vCPUs (Intel Xeon).", "HSE06 single point, 2 runs (96 atoms, 2 k-points, cell with vacuum): 36 to 39 min each on 16 vCPUs (AMD EPYC).", "Together these used 46 vCPU-hours.", "These runs were for 9 cuts of its faces together."]}}